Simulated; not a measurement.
{"formula": "SrFe2AsN", "space_group": "Cmcm", "property": "relaxed structure and formation energy", "method": {"name": "r²SCAN", "program": "dft", "known_error": "On magnetic metals in our tests, it missed measured formation enthalpies by 0.08 eV per atom and volumes by 2% on average. Its competing phases and elements may have used any of our builds. Put on one zero, their energies agreed within 0.13 meV per atom in nine of ten, but about one magnetic run in fifty ended in another state."}, "notes": ["A learned potential took the relaxation's first steps, and DFT finished it. No distortion of lower symmetry was looked for, except any that an order of spins or orbitals brings, so the crystal may be unstable against one.", "The hull is built from a list of measured and predicted phases of these elements, in the same method. Most of those were relaxed by a learned potential and then loosely by DFT, which in a few left the potential's cell as it was.", "In our tests the cohesive energies of 22 transition metals missed by 0.4 eV per atom on average, and a compound carries its elements' errors in proportion.", "Our list of phases has no other structure of this formula, so none was compared.", "r²SCAN can give a metal moments that are too large, or that the real one lacks, and can choose the wrong order."], "caution": "Some of these results are doubtful; see the notes after them.", "structure": {"cell": {"a": 3.797, "b": 11.11, "c": 7.375}, "sites": [["Sr", "4c", 0, 0.4582, 0.25], ["Fe", "8f", 0, 0.1625, 0.0503], ["As", "4c", 0, 0.7317, 0.25], ["N", "4a", 0, 0, 0]], "relaxed_in": "r²SCAN", "before_relaxation": {"source": "a calculated one, made by putting other elements into a structure from the Materials Project or the Crystallography Open Database and relaxing it with the learned potential PET-OMat", "space_group": "Cmcm", "cell": {"a": 3.916, "b": 10.795, "c": 6.962}, "sites": [["Sr", "4c", 0, 0.4518, 0.25], ["Fe", "8f", 0, 0.1582, 0.0578], ["As", "4c", 0, 0.7299, 0.25], ["N", "4a", 0, 0, 0]]}}, "values": {"formation_energy_eV_per_atom": -0.617, "energy_above_hull_meV_per_atom": 37, "cohesive_energy_eV_per_atom": 4.37, "band_gap_eV": 0.0, "states_at_fermi_level_per_eV_per_atom": 0.11, "unenhanced_sommerfeld_coefficient_mJ_per_K2_per_mol_of_atoms": 0.26, "density_g_per_cm3": 6.15, "volume_Å3_per_atom": 15.56, "magnetic_order": "antiferromagnetic", "kind_of_order_is_decided_in_this_method": true, "net_moment_μB_per_formula_unit": 0.0, "dimensions_of_bonding": 3, "is_polar": false, "nearest_neighbours_Å": {"Fe–N": 1.84, "Fe–As": 2.51, "Sr–N": 2.69}, "neighbours": {"Sr": "4 N at 2.69 Å and 3 As (1 at 3.04 and 2 at 3.15 Å)", "Fe": "1 N at 1.84 Å, 3 As (1 at 2.51 and 2 at 2.52 Å) and 2 Fe at 2.82 Å [FeNAs₃ tetrahedron, angles 98 to 115°]", "As": "6 Fe (2 at 2.51 and 4 at 2.52 Å) and 3 Sr (1 at 3.04 and 2 at 3.15 Å)", "N": "2 Fe at 1.84 Å (180° apart) and 4 Sr at 2.69 Å"}, "shortest_distances_of_other_pairs_Å": {"Sr–Fe": 3.21, "Sr–Sr": 3.8}, "lowest_mixture_of_other_formulas": [{"formula": "Sr2Fe2As2N", "space_group": "C2/m", "share_of_atoms": 0.7, "formation_energy_eV_per_atom": -0.887, "structure_is_from": "Alexandria"}, {"formula": "FeN", "space_group": "F-43m", "share_of_atoms": 0.171, "formation_energy_eV_per_atom": -0.15, "structure_is_from": "the Materials Project"}, {"formula": "Fe8N", "space_group": "I4/mmm", "share_of_atoms": 0.129, "formation_energy_eV_per_atom": -0.06, "structure_is_from": "the Materials Project"}], "energy_above_that_mixture_meV_per_atom": 37}, "notes_on_the_results": {"notes": ["The states at the Fermi level are averaged over about 0.1 eV. Its bands overlap so little that this average may be what gives it most of them, so they and the Sommerfeld coefficient are only rough.", "Through its 3 As and 4 N, Sr shares faces with 2 Sr, edges with 2 Sr and 10 Fe, and corners with 8 Sr and 6 Fe. Through its 3 As and 1 N, Fe shares edges with 5 Sr and 3 Fe, and corners with 3 Sr and 10 Fe (Fe–N/As–Fe 98 to 180°).", "The formation energy is relative to fcc Sr (ferromagnetic in r²SCAN, unlike the real metal; the moments lower that metal by about 8 meV per Sr atom), ferromagnetic bcc Fe, black As (not its usual form) and N₂ molecules.", "It has no gap, as the valence and conduction bands overlap, by at least 0.06 eV.", "Its bands, in r²SCAN, touch or overlap only slightly, and that functional can close a real gap."]}, "run_times": {"relaxation_and_ground_state": ["r²SCAN single point, 6 runs (10 atoms): from 11 s (240 k-points, light settings) to 38 s (240 k-points, spin-polarised, light settings) on 4 vCPUs (AMD EPYC), summing to 2.3 min.", "r²SCAN single point, 11 runs (spin-polarised): from 7 s (10 atoms, 240 k-points, light settings) to 25 s (20 atoms, 300 k-points) on 16 vCPUs (AMD EPYC), summing to 2.5 min.", "r²SCAN relaxation, 4 runs (spin-polarised): from 22 s (20 atoms, 120 k-points, 7 steps) to 33 s (20 atoms, 120 k-points, 6 steps) on 16 vCPUs (AMD EPYC), summing to 1.9 min.", "r²SCAN single point (20 atoms, 120 k-points, spin-polarised, light settings): 5.2 min on 16 vCPUs (AMD EPYC).", "r²SCAN single point with band energies, 3 runs (20 atoms, 300 k-points, spin-polarised): from 34 s (bands at 25 k-points) to 48 s (bands at 162 k-points) on 16 vCPUs (AMD EPYC), summing to 2.0 min.", "Together these used 3.3 vCPU-hours."]}}